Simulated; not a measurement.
{"formula": "Cd3ZnO4", "space_group": "Cmmm", "property": "dielectric response", "method": {"name": "r²SCAN perturbation theory, at 0 K", "program": "dft", "known_error": "In our tests against measurements, in r²SCAN, electronic permittivities were typically 5% off (81 crystals)."}, "notes": ["The remaining notes are on the crystal's structure and ground state.", "The gap of an oxide of Zn, Cd, In or tetravalent Sn in r²SCAN is often half the real one."], "caution": "Some of these results are doubtful; see the notes after them.", "structure": {"cell": {"a": 6.528, "b": 9.164, "c": 3.277}, "sites": [["Cd", "2a", 0, 0, 0], ["Cd", "4f", 0.25, 0.25, 0.5], ["Zn", "2b", 0.5, 0, 0], ["O", "4h", 0.2558, 0, 0.5], ["O", "4i", 0, 0.272, 0]], "relaxed_in": "r²SCAN", "starting_structure": "a calculated one from the Alexandria database"}, "values": {"static_permittivity": null, "electronic_permittivity": null, "ionic_permittivity": null, "refractive_index": null, "principal_refractive_indices": null, "birefringence": null, "reflectance_below_the_gap": null, "electronic_polarisability_Å3_per_formula_unit": null, "static_permittivity_tensor": null, "electronic_permittivity_tensor": null, "born_charges_e": null, "infrared_active_frequencies_cm-1": null, "permittivity_that_each_adds": null, "other_optical_frequencies_cm-1": null, "highest_polar_longitudinal_frequency_cm-1": null}, "ground_state": {"method": "r²SCAN", "program": "dft", "energy_above_hull_meV_per_atom": 71, "magnetic_order": "none"}, "notes_on_the_results": {"notes": ["The numbers that follow are only as calculated, and are too unsure to count as results. In r²SCAN the least direct gap is only 0.10 eV, under our limit of 0.3 eV, below which the response to a field may not be converged.", "Electronic permittivity ε∞, with the ions held: 5.69 along a, 5.66 along b and 5.73 along c, with a mean of 5.69. Well below the gap and above the vibrations, the mean gives a refractive index of 2.386, and the birefringence is 0.015. The least direct gap is only 0.10 eV in r²SCAN, whose gaps are usually too narrow, so the electronic permittivity and the figures that grow with it may be too large. In our tests r²SCAN's ε∞ was 7% above measurement in GaAs, but 29% in Cu₂O, whose band edge has d states.", "Born charges in e, as means over directions: Cd1 +2.43, Cd2 +2.40, Zn +2.51, O1 −2.44, O2 −2.43.", "The static permittivity is too unsure to count as a result. It rests on a polar vibration so soft, at 26 cm⁻¹, that a small error in the forces would change it by more than a fifth. As calculated, the static permittivity would be 29.8 along a, 21.1 along b and 201 along c, with a mean of 84.0. The polar vibrations' mean frequency, weighted by what each adds and taken over inverse squares, is only roughly 29 cm⁻¹.", "Optical vibrations at Γ, without the longitudinal shift, run from 26 to 503 cm⁻¹, and number 21. The lowest optical vibration's kinetic energy is 68% Zn, 20% Cd and 12% O, and the highest one's 100% O. With the field that a long polar wave brings, the highest frequency in any direction is 509 cm⁻¹, and that vibration's kinetic energy is 88% O.", "The remaining notes are on the crystal's structure and ground state.", "Another structure of this formula, one from Alexandria in space group Pmn2_1, lies 9 meV per atom below the crystal."]}, "run_times": {"this_property": ["r²SCAN DFPT Γ-point phonons, permittivity and Born charges with their ground state (8 atoms, 384 k-points, further k-points of its own for the field's response): 59 s on 16 vCPUs (AMD EPYC).", "r²SCAN DFPT Γ-point phonons with their ground state (8 atoms, 1,458 k-points): 77 s on 16 vCPUs (AMD EPYC).", "Together these used 36 vCPU-minutes."]}}